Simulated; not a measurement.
{"formula": "C9H12N2O3S", "space_group": "P-1", "property": "band gap", "method": {"name": "HSE06, without phonons or spin–orbit coupling, but for the values that name the coupling", "program": "dft", "known_error": ""}, "notes": ["HSE06's band edges were sought on its k-mesh, at points where the ground state's bands lie at or near their edges, and where its own levels pointed to a narrower gap. So a place that symmetry doesn't fix is usually taken from those bands, and is only rough.", "Coordinates of k are in the reciprocal axes of the conventional cell."], "structure": {"cell": {"a": 5.213, "b": 8.222, "c": 11.999, "alpha": 90.94, "beta": 92.58, "gamma": 96.83}, "sites": [["C", "2i", 0.0521, 0.2091, 0.4308], ["C", "2i", 0.0658, 0.6934, 0.3914], ["C", "2i", 0.1034, 0.702, 0.5066], ["C", "2i", 0.1259, 0.2231, 0.6598], ["C", "2i", 0.1618, 0.2256, 0.7767], ["C", "2i", 0.2244, 0.597, 0.3212], ["C", "2i", 0.2791, 0.659, 0.9577], ["C", "2i", 0.2869, 0.1315, 0.596], ["C", "2i", 0.4014, 0.0935, 0.1268], ["H", "2i", 0.1295, 0.758, 0.7082], ["H", "2i", 0.099, 0.503, 0.2728], ["H", "2i", 0.1274, 0.7381, 0.9434], ["H", "2i", 0.2, 0.5302, 0.9513], ["H", "2i", 0.2513, 0.6415, 0.5492], ["H", "2i", 0.2734, 0.0529, 0.1925], ["H", "2i", 0.327, 0.6767, 0.2615], ["H", "2i", 0.3549, 0.0658, 0.4336], ["H", "2i", 0.3655, 0.538, 0.3708], ["H", "2i", 0.3012, 0.0769, 0.0449], ["H", "2i", 0.3798, 0.6867, 0.0387], ["H", "2i", 0.4259, 0.9694, 0.8679], ["O", "2i", 0.0294, 0.1902, 0.322], ["O", "2i", 0.3531, 0.6676, 0.7418], ["O", "2i", 0.4572, 0.0528, 0.6363], ["N", "2i", 0.1869, 0.2294, 0.8734], ["N", "2i", 0.2415, 0.134, 0.4814], ["S", "2i", 0.5105, 0.691, 0.8519]], "relaxed_in": "r²SCAN+rVV10", "starting_structure": "a measured one from the Crystallography Open Database"}, "values": {"band_gap_eV": 3.81, "gap_type": "indirect, but nearly direct", "valence_top_at": "near k = (0.17, 0.04, −0.08)", "conduction_bottom_at": "zone-boundary point k = (0.5, 0, −0.5)", "least_direct_gap_eV": 3.83, "least_direct_gap_at": "zone-boundary point k = (0.5, 0, −0.5)", "band_gap_with_spin_orbit_eV": 3.81}, "ground_state": {"method": "r²SCAN+rVV10", "program": "dft", "energy_above_hull_meV_per_atom": 201, "band_gap_eV": 3.09, "magnetic_order": "none"}, "notes_on_the_results": {"notes": ["Spin–orbit coupling doesn't change the gap in r²SCAN on this structure, and so is taken not to change HSE06's.", "The remaining notes are on the crystal's structure and ground state.", "Its volume ends 6% smaller than in the measured structure from which it began. The calculation leaves out thermal and zero-point expansion."]}, "run_times": {"this_property": ["HSE06 single point with band energies (54 atoms, 12 k-points, bands at 6 k-points): 25 s on 16 vCPUs (AMD EPYC).", "r²SCAN single point, 2 runs (54 atoms): 8 s (24 k-points) and 16 s (84 k-points) on 16 vCPUs.", "r²SCAN single point with band energies, 3 runs (54 atoms, 24 k-points): from 8 s (bands at 15 k-points) to 16 s (bands at 82 k-points) on 16 vCPUs (AMD EPYC), summing to 37 s.", "r²SCAN+SOC single point with band energies (54 atoms, 24 k-points, with a search for the band edges over many further k-points): 17 s on 16 vCPUs (AMD EPYC).", "Together these used 27 vCPU-minutes.", "Of these, the runs added for a study of the band edges with spin–orbit coupling (methods run: r²SCAN, r²SCAN+SOC) used 21 vCPU-minutes.", "A calculation may also rest on runs that weren't added for it."]}}